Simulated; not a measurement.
{"formula": "MgPtGa6", "space_group": "C2/m", "property": "optical response and colour of a metal", "method": {"name": "r²SCAN", "program": "dft", "known_error": "In our tests on 21 metals, its reflectance near 633 nm missed the measured one by 4 percentage points in the median, but by 19 to 28 in copper, TiN and AuAl₂, and in an earlier test by 38 in VN."}, "notes": ["The spectrum is that of independent particles, without local fields or spin–orbit coupling. The free electrons' damping isn't calculated, but taken as 0.1 eV. The transitions between bands are smeared by 0.1 eV, and their lifetimes, which would smooth peaks and dips, are left out.", "A reflectance is a flat surface's at normal incidence, and the colour is that of its mirror reflection in daylight. They and ε are means over polarisations. The film is free-standing and has that mean ε, and the sunlight is AM1.5G. The sphere is far smaller than the wavelength, and a value for a range is a mean over photon energy.", "The lowest plasmon is taken as the first energy at which ε₁ rises through zero with an ε₂ under 2, or under 5 if that zero is sharp. The strongest peak of energy loss can lie far higher. Over 8 eV ε₁ often grazes zero, so the plasmon can be many eV wide, and another zero could have counted. Its energy hasn't been tested against measurement."], "structure": {"cell": {"a": 6.605, "b": 8.704, "c": 5.564, "beta": 112.99}, "sites": [["Mg", "2a", 0, 0, 0], ["Pt", "2c", 0, 0, 0.5], ["Ga", "4i", 0.4152, 0, 0.7195], ["Ga", "8j", 0.1293, 0.2496, 0.7579]], "relaxed_in": "r²SCAN", "starting_structure": "a calculated one from the Alexandria database"}, "values": {"unscreened_plasma_energy_of_free_electrons_eV": 6.03, "least_unscreened_plasma_energy_over_polarisations_eV": 5.55, "polarisation_of_plasmon_and_onset": "in the direction in which the crystal conducts best", "lowest_plasmon_eV": 13.94, "interband_onset_eV": null, "reflectance_percent": {"450 nm": 71, "550 nm": 70, "633 nm": 70, "650 nm": 70}, "permittivity_at_633_nm": {"ε1": -14, "ε2": 30}, "interband_ε2": {"0.5 eV": 106, "0.75 eV": 86, "1 eV": 60, "1.25 eV": 43, "1.5 eV": 34, "2 eV": 29, "3 eV": 15, "5 eV": 4.4}, "plasmonic_quality_−ε1/ε2_at_633_nm": 0.48, "colour_CIELAB": {"L*": 87, "a*": 1, "b*": -1, "C*": 1}, "sunlight_absorbed_by_an_opaque_piece_percent": 26, "daylight_through_a_10_nm_film_percent": 14, "width_of_hyperbolic_range_eV": 0.0, "absorption_of_a_small_sphere_in_water_um2_per_um3": {"400 to 700 nm": 9.7, "700 to 1350 nm": 2.8}, "mean_interband_ε2_from_800_to_2500_nm": 63}, "ground_state": {"method": "r²SCAN", "program": "dft", "energy_above_hull_meV_per_atom": 119, "magnetic_order": "none"}, "notes_on_the_results": {"notes": ["The free electrons' plasma energy is 6.03 eV (6.6 nearly perpendicular to the ab plane, 5.9 at 8° from a and 5.5 along b). The plasmon is given for light polarised in the direction in which the crystal conducts best. With the transitions between bands, the lowest plasmon lies at 13.94 eV, where that polarisation's ε₁ rises through zero and ε₂, with the free electrons' part, is 0.55.", "For light polarised in the direction in which the crystal conducts best, the ε₂ of the transitions between bands is already over 1 at 0.3 eV, the lowest energy that is looked at, so no onset is given. A clear window, in which it stays under 1 just above the plasmon, is looked for only where the plasmon lies under 5 eV.", "At 633 nm, depending on the polarisation, the reflectance runs from 66 to 73%, a contrast of 7 points.", "The absorption of a small sphere of it in water has no strong, clear peak between 0.5 and 5 eV, but rises to 88 μm² per μm³ by 5 eV. The sphere's plasmon needs ε₁ near −3.5 and a small ε₂."]}, "run_times": {"this_property": ["r²SCAN single point with independent-particle optics (8 atoms, 420 k-points, 210-point k-mesh for the optics, 104 bands, k·p interpolation between the k-points): 2.5 min on 4 vCPUs (Intel Xeon)."]}}